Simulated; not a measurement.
{"step": "AlClI* → AlCl* + I*", "face": "RhAl(110)", "about": "Part of a network of reactions for the thermal atomic layer deposition of RhAl on itself. The slab was cut from the crystal at rev-vdW-DF2's lattice (a = 2.990 Å), and is 6.4 Å thick, with its lowest 50% of atoms held and Al and Rh outermost. In rev-vdW-DF2 it had the lowest surface energy of 8 endings of 5 low-index faces that aren't polar, each in its smallest cell, at chemical potentials midway between those of the film's equilibria with its two neighbouring solids. In rev-vdW-DF2's tests of this slab with Cl, CO and an adatom, a finer k-mesh than the energies' moved an energy of adsorption by up to 0.04 eV (2.3%), a wider cell (where the site was the same) by 0.009 eV (0.5%), and more held layers by 0.06 eV (3.7%), where the percentages are of those energies' mean size.", "method": "Plane-wave PAW DFT in our DFT code. rev-vdW-DF2 made the structures and vibrations, from starts that learned potentials proposed, and r²SCAN+rVV10, optB88-vdW and RPBE are single points on those structures. optB88-vdW is close kin to rev-vdW-DF2, so their agreement shows little, and RPBE has no dispersion, so it binds large fragments too weakly. A star marks what is adsorbed. Each fragment is alone in its cell on a clean face, where a film that grows is crowded and rough. Energies are electronic, with no zero-point energy unless they say so. The slab is Al32Rh32, with its lowest 32 atoms held, in a cell of 1.01 nm² by 25 Å, with a dipole correction. Its k-mesh is 2×2 shifted for structures and 3×3 for energies, which are extrapolated from a Gaussian smearing of 0.2 eV. Each energy had a search for lower electronic states. rev-vdW-DF2's also tested for a magnet, and the other methods have spin only where it found one. Wavenumbers are with the slab held still, so by the reduced mass the stretch of a bond to one of its atoms is too low, by up to about half where that atom is much the lighter. Reactants and products are each at their lowest found, and apart, from runs that aren't among those timed here. Atoms count as bonded within 1.22 times the sum of their covalent radii plus 0.1 Å, and hollows of different stacking aren't told apart.", "search": "The learned potential PET-MAD began 18 scans and 40 guesses with the bonds half made, and refined the lowest, which it also tried at 24 other places. Another learned potential climbed from 32 copies of the lowest tops. DFT tried 1 of the lowest paths, and a lower one may exist. Moves between sites and conformers are taken to be faster than the step. One calculator jumped between all these structures, which is the likely cause of any warning on its trajectory's energy.", "known_errors": ["Against 15 barriers of small molecules on Ru, Rh, Ir and NiAl, derived from measurements (three are those of functionals that match molecular beams, one of them RPBE), the mean absolute error was 0.41 eV (46% of the mean size) in rev-vdW-DF2, 0.50 (55%) in r²SCAN+rVV10, 0.35 (39%) in optB88-vdW and 0.16 (18%) in RPBE. On average rev-vdW-DF2 put the 7 from the gas 0.56 eV (77%) too low, the 5 splittings on the surface 0.29 eV (31%) too low and the 3 recombinations 0.28 eV (22%) too high. In rev-vdW-DF2, 29 differences between them of over 0.2 eV (0.87 on average) were 58% off, and 86% had the right sign. So rev-vdW-DF2 missed our pass mark (0.2 eV and 25%, with differences under 50% off and 85% right in sign). RPBE met it. Trends between faces are barely tested. No measured case had a halogen, a precursor or a large ligand, or was on Mo or a silicide.", "In all 26 whole reactions that were checked against tabulated enthalpies (of metal halides, carbonyls and RuO₄), all four methods put the way from the gaseous precursor to the film too far uphill, by a mean 1.6 to 1.9 eV a molecule (47% to 57% of the mean size). Their spread doesn't show this error, and how it's shared among the steps is unknown.", "A random 162 steps were searched again on PET-MAD alone, about three times as hard and from another seed. In rev-vdW-DF2 its top was over 0.1 eV lower (about 14% of a typical barrier) in 24, and that much higher in 11. Only 10 of the lower ones were converged saddles that lead to the products, and those were at most 0.5 eV lower.", "As a test of the program alone, VASP made r²SCAN+rVV10 single points on the same structures for 1099 steps of smaller fragments without spin. Its barriers differed from our DFT code's by a mean 0.004 eV (0.6% of their mean size), and by at most 0.03."], "outcome": "The top is a saddle that was converged on DFT's forces, with a negative curvature along its mode. DFT relaxations from its two sides gave the structures before and after it. Those could stop at 0.05 eV/Å, so either may be a shelf and no true minimum. It's the highest point of a path of several stages, not all of which DFT followed. This stage only stretches the bond past its limit, and the step then ends over a later saddle, 0.30 eV lower in rev-vdW-DF2.", "top_above_the_reactants_eV": {"rev-vdW-DF2": 0.02, "r²SCAN+rVV10": 0.0, "optB88-vdW": 0.03, "RPBE": 0.02, "range": "0.03 eV, of values near zero (0.03 eV without RPBE)"}, "reaction_energy_eV": {"rev-vdW-DF2": -0.64, "r²SCAN+rVV10": -0.71, "optB88-vdW": -0.58, "RPBE": -0.58, "range": "0.13 eV, 21% of their mean size (0.13 eV without RPBE)", "signs": "agree"}, "rates": {"about": "By transition-state theory, at kT/h over the highest in free energy of the top and the two sides, with no tunnelling, diffusion or count of equivalent paths. Where two fragments meet, a constant is per site, and is to be multiplied by both coverages. The adsorbate's atoms vibrate harmonically on a rigid slab, with imaginary modes and those under 50 cm⁻¹ raised to that, which understates the entropy of what is loosely bound.", "°C": [200, 300, 400], "forward": {"rev-vdW-DF2_zero_point_change_to_the_top_eV": 0.0, "rev-vdW-DF2_prefactor_over_the_top_at_300_°C_per_s": "1.4e+12", "log10_rate_constant_per_s": {"rev-vdW-DF2": [12.0, 12.0, 12.1], "r²SCAN+rVV10": [12.2, 12.2, 12.2], "optB88-vdW": [11.8, 11.9, 11.9], "RPBE": [11.9, 12.0, 12.0], "range": [0.4, 0.3, 0.3], "range_without_RPBE": [0.4, 0.3, 0.3]}}, "backward": {"rev-vdW-DF2_zero_point_change_to_the_top_eV": 0.0, "rev-vdW-DF2_prefactor_over_the_top_at_300_°C_per_s": "1.4e+12", "log10_rate_constant_per_s": {"rev-vdW-DF2": [5.1, 6.4, 7.2], "r²SCAN+rVV10": [4.6, 5.9, 6.8], "optB88-vdW": [5.7, 6.8, 7.6], "RPBE": [5.7, 6.9, 7.6], "range": [1.1, 1.0, 0.8], "range_without_RPBE": [1.1, 0.9, 0.8]}}}, "in_rev-vdW-DF2": {"apart": {"AlClI*": "Al to 1 Rh; I to 1 Rh", "AlCl*": "Al to 2 Al and 2 Rh", "I*": "I to 1 Al and 2 Rh"}, "along_the_path": {"before": {"eV_against_the_top_on_the_structures_mesh": -0.03, "parting_Al1–I3_Å": 2.68, "bonded": "Al to 1 Rh; I to 1 Rh"}, "top": {"eV_against_the_top_on_the_structures_mesh": 0.0, "parting_Al1–I3_Å": 2.73, "bonded": "Al to 2 Al and 2 Rh; I to 1 Rh"}, "after": {"eV_against_the_top_on_the_structures_mesh": -0.41, "parting_Al1–I3_Å": 3.52, "bonded": "Al to 2 Al and 2 Rh; I to 1 Al and 2 Rh"}}, "at_the_top": {"bonds_to_the_slab_Å": {"Al1–Rh(s)": [2.35, 3.01], "Al1–Al(s)": [3.07, 3.11], "I3–Rh(s)": [2.81]}, "own_bonds_Å": {"Al1–Cl2": 2.12, "Al1–I3": 2.73}, "bader_charge_e": 0.58, "bader_charges_e": {"Al1": 1.86, "Cl2": -0.8, "I3": -0.47}, "work_function_eV": {"clean": 5.05, "with_it": 5.3}, "d_band_centre_of_the_bonded_atoms_when_clean_eV": -1.61, "largest_move_of_a_slab_atom_Å": 0.1, "wavenumbers_cm-1": "24i 7 28 80 97 143 144 265 523", "structure_Å": "Al1 0.00 0.00 2.07; Cl2 -0.37 -0.77 4.00; I3 1.43 2.25 2.66; Al(s) -1.47 1.73 -0.06; Al(s) 2.08 -0.78 -0.05; Rh(s) -0.53 -0.70 -0.11; Rh(s) 1.20 1.73 -0.09"}}, "doubts": ["Some of these results are doubtful; see the notes after them."], "notes_on_the_results": {"doubts": ["AlClI* has a pose 0.38 eV lower in rev-vdW-DF2 that counts as broken, though its Al–I distance is only 3.52 Å, so its energy depends on where a bond is taken to end."]}, "run_times": ["a search for a fragment's poses with the learned potential PET-MAD (67 atoms): 244 s on 16 vCPUs (AMD EPYC).", "a search for a step's saddles with the learned potential PET-MAD (67 atoms): 331 s on 16 vCPUs (Intel Xeon).", "rev-vdW-DF2 search for a saddle and its ends in our DFT code, with the learned potential PET-MAD choosing the steps, 3 runs (67 atoms): 191 to 1,237 s each on 16 vCPUs (AMD EPYC, Intel Xeon).", "rev-vdW-DF2 relaxation of a slab in our DFT code (64 atoms): 21 s on 16 vCPUs (AMD EPYC).", "rev-vdW-DF2 single point on a slab in our DFT code, with a search for lower electronic states, 3 runs (64 to 67 atoms): 12 to 159 s each on 16 vCPUs (AMD EPYC).", "r²SCAN+rVV10 single point on a slab in our DFT code, with a search for lower electronic states, 2 runs (64 to 67 atoms): 72 to 92 s each on 16 vCPUs (AMD EPYC).", "optB88-vdW single point on a slab in our DFT code, with a search for lower electronic states, 2 runs (64 to 67 atoms): 21 to 28 s each on 16 vCPUs (AMD EPYC).", "RPBE single point on a slab in our DFT code, with a search for lower electronic states, 2 runs (64 to 67 atoms): 18 to 73 s each on 16 vCPUs (AMD EPYC, Intel Xeon).", "searches for saddles and their ends with a learned potential, and not DFT (67 atoms): 21 s on one shared H100.", "rev-vdW-DF2 force constants of an adsorbate by finite differences in our DFT code (67 atoms): 166 s on 16 vCPUs (AMD EPYC)."]}